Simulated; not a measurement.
{"material": "amorphous Ti₆₀Zr₂₈Mg₁₂ oxide", "family": "amorphous high-κ oxides", "design": {"base": "Ti", "second": "Mg", "second_percent": 12, "third": "Zr", "third_percent": 28, "fourth": null, "fourth_percent": 0, "nitrogen": 0}, "nominal_atomic_percent": {"Mg": 4.17, "O": 65.28, "Ti": 20.83, "Zr": 9.72}, "method": "One cell of this glass, which learned potentials quenched from the melt and DFT then relaxed. One cell's values scatter about the glass's. Springs kept the hot anions from pairing. So fast a quench leaves more disorder than a real glass has, and the composition may really crystallise or unmix. VASP then calculated the cells in r²SCAN+rVV10 at one k-point, without spin. A cell counts as relaxed if no force is over 0.15 eV/Å. A learned potential proposes how the ions follow a strain or a field, and directions in which it slides are pinned. That can leave one cell's modulus a fifth too high. The moduli are Voigt's averages, an upper bound. Neighbours are counted within 1.32 times the cation's usual distance to its three nearest anions, and their means are over the cations. The mean bond length averages each kind of bond's median. The formation energy is from the elements' crystals and molecules, whose runs had their own cutoff and k-meshes, with no correction. The electrons' responses are plain r²SCAN's. The spectrum is of independent electrons on a finer mesh, with the empty bands raised by HSE06's shift. Tauc's line is fitted where α is 30,000 to 200,000 per cm, and no gap is given where it ends well below the cells' lowest transitions. The index is at 633 nm, from ε∞ in a finite field, with that spectrum's dispersion.", "check_against_measurements": {"summary": "Against measurements on dense films and bulk glasses of oxides and oxynitrides, this method's mean error, and its root-mean-square error in a change, were: density 1% low and 5% (45 cases); Young's modulus 18% low and 21% (29 cases); index 1% high and 3% (34 cases); dielectric constant κ 3% low and 37% (76 cases); Tauc gap 13% low and 23% (31 cases, and 1 with no value). Over amorphous materials of all sorts, they were 1% high and 2% for 50 bond lengths, and 1% high and 13% for 53 coordination numbers. No formation energy or thermal conductivity was compared.", "properties": {"density": {"bar": "met", "least_change_taken_as_resolved": "12%"}, "Young's modulus": {"bar": "missed, with an error in a change of 21% (23% among films), against a bar of 11% and 64% for predicting no change", "least_change_taken_as_resolved": "26%"}, "refractive index": {"bar": "missed, with an error in a change of 4.1% among films, against a bar of 3.5% and 19% for predicting no change", "least_change_taken_as_resolved": "7%"}, "dielectric constant κ": {"bar": "missed, with an error in a change of 37% (45% among films), against a bar of 15% and 90% for predicting no change", "least_change_taken_as_resolved": "57%"}, "Tauc gap": {"bar": "missed, with an error in a change of 23%, against a bar of 9% and 39% for predicting no change", "least_change_taken_as_resolved": "26%"}, "mean bond length": {"bar": "missed, with an error in a change of 2.7% among films, against a bar of 2% and 22% for predicting no change", "least_change_taken_as_resolved": "4%"}, "mean coordination number": {"bar": "missed, with an error in a change of 13% (15% among films), against a bar of 10% and 69% for predicting no change", "least_change_taken_as_resolved": "17%"}}}, "atoms_in_the_cell": {"Mg": 5, "O": 65, "Ti": 21, "Zr": 9}, "density_g_per_cm3": 4.326, "youngs_modulus_gpa": 136.177, "mean_coordination": 5.886, "mean_bond_length_angstrom": 2.037, "formation_energy_ev_per_atom": -3.371, "static_dielectric_constant": 23.764, "refractive_index": 2.263, "tauc_gap_ev": 4.296, "bulk_modulus_gpa": 126.97, "shear_modulus_gpa": 51.533, "electronic_dielectric_constant": 4.872, "hse06_gap_between_levels_at_gamma_ev": 4.099, "failures": [], "structure_from_the_learned_potential": {"cubic_cell_side_angstrom": 10.467, "positions_angstrom": {"Mg": [[4.254, 3.218, 0.397], [8.886, 2.149, 9.178], [7.484, 7.957, 10.036], [1.189, 4.384, 9.252], [2.423, 6.084, 6.574]], "O": [[6.561, 6.129, 3.215], [1.853, 7.565, 3.52], [0.944, 2.853, 5.617], [3.016, 4.671, 8.333], [8.968, 0.367, 8.056], [1.831, 9.731, 4.593], [4.602, 1.897, 9.298], [8.237, 2.87, 3.003], [7.978, 8.001, 4.478], [4.273, 9.87, 5.434], [6.289, 5.462, 5.569], [8.006, 6.315, 8.991], [9.499, 8.493, 9.603], [5.993, 1.365, 4.386], [9.207, 5.478, 3.826], [0.645, 0.56, 2.277], [5.74, 2.961, 6.424], [5.769, 4.642, 0.013], [5.712, 2.063, 1.583], [1.261, 0.596, 7.675], [6.054, 0.597, 7.339], [1.134, 5.268, 4.934], [3.547, 4.598, 5.673], [3.252, 1.812, 4.503], [8.587, 5.746, 0.921], [0.952, 8.291, 1.153], [6.038, 9.073, 2.574], [3.843, 7.308, 5.358], [9.955, 8.769, 3.439], [2.217, 2.52, 9.729], [7.644, 3.648, 8.558], [10.109, 0.502, 5.153], [0.612, 3.143, 2.888], [8.099, 0.403, 2.653], [0.402, 6.028, 2.088], [5.462, 4.981, 7.903], [10.259, 1.007, 10.21], [8.365, 8.236, 1.334], [8.855, 8.486, 7.001], [4.903, 10.067, 0.285], [1.08, 8.444, 8.229], [2.978, 5.162, 3.069], [8.702, 5.444, 6.562], [4.168, 7.282, 2.677], [10.254, 3.265, 8.117], [3.191, 5.084, 0.393], [5.695, 7.366, 0.147], [3.252, 7.657, 0.098], [6.209, 8.267, 6.769], [6.796, 9.372, 8.975], [3.837, 9.795, 8.141], [7.336, 1.114, 10.223], [0.703, 5.497, 7.41], [4.992, 3.747, 3.55], [3.59, 7.267, 7.987], [8.276, 3.274, 0.554], [7.813, 10.229, 5.457], [3.407, 1.892, 6.981], [3.194, 9.559, 2.42], [0.12, 7.576, 5.687], [0.322, 6.246, 9.809], [0.31, 3.732, 0.494], [2.097, 10.305, 9.945], [3.115, 2.488, 1.97], [8.447, 3.031, 5.945]], "Ti": [[7.69, 6.192, 4.583], [4.154, 3.815, 7.2], [9.974, 7.199, 0.63], [1.125, 9.42, 2.658], [4.834, 8.539, 1.293], [7.505, 9.719, 7.319], [5.046, 1.219, 5.976], [10.176, 4.036, 6.57], [5.812, 0.45, 9.465], [3.376, 8.775, 4.065], [2.862, 1.148, 8.773], [7.516, 4.821, 10.054], [7.819, 9.013, 2.808], [7.078, 4.265, 6.918], [4.661, 2.121, 3.146], [2.612, 8.707, 9.113], [9.495, 9.116, 5.262], [7.476, 1.813, 1.497], [10.4, 10.155, 8.989], [0.324, 6.617, 4.123], [4.529, 8.485, 6.786]], "Zr": [[8.327, 1.547, 4.595], [9.805, 6.917, 7.972], [1.64, 0.962, 5.763], [2.386, 6.523, 1.663], [1.23, 2.063, 1.049], [9.5, 4.283, 2.028], [4.764, 5.733, 4.069], [4.425, 5.99, 9.537], [2.17, 3.611, 4.01]]}}, "structure_relaxed_by_dft": {"cubic_cell_side_angstrom": 10.467, "positions_angstrom": {"Mg": [[4.272, 3.212, 0.4], [8.886, 2.155, 9.174], [7.478, 7.96, 10.036], [1.18, 4.382, 9.239], [2.442, 6.059, 6.598]], "O": [[6.553, 6.099, 3.192], [1.841, 7.572, 3.515], [0.946, 2.845, 5.612], [3.018, 4.686, 8.335], [8.943, 0.379, 8.06], [1.816, 9.728, 4.581], [4.608, 1.896, 9.295], [8.264, 2.861, 2.998], [7.977, 7.979, 4.47], [4.243, 9.868, 5.449], [6.291, 5.463, 5.565], [8.005, 6.322, 8.988], [9.482, 8.494, 9.608], [5.996, 1.357, 4.394], [9.214, 5.449, 3.841], [0.657, 0.574, 2.273], [5.733, 2.96, 6.437], [5.777, 4.64, 0.005], [5.726, 2.079, 1.588], [1.263, 0.597, 7.685], [6.055, 0.59, 7.327], [1.149, 5.257, 4.947], [3.555, 4.592, 5.686], [3.255, 1.786, 4.502], [8.597, 5.754, 0.923], [0.956, 8.297, 1.149], [6.026, 9.072, 2.597], [3.84, 7.306, 5.356], [9.944, 8.806, 3.437], [2.23, 2.53, 9.728], [7.65, 3.656, 8.557], [10.104, 0.506, 5.169], [0.65, 3.164, 2.873], [8.09, 0.403, 2.65], [0.394, 6.042, 2.09], [5.466, 4.992, 7.9], [10.263, 1.013, 10.199], [8.347, 8.24, 1.34], [8.877, 8.512, 7.007], [4.919, 10.071, 0.295], [1.067, 8.46, 8.233], [2.965, 5.173, 3.075], [8.711, 5.442, 6.577], [4.162, 7.283, 2.686], [10.254, 3.256, 8.108], [3.211, 5.082, 0.404], [5.694, 7.374, 0.153], [3.25, 7.659, 0.098], [6.209, 8.263, 6.768], [6.795, 9.374, 8.97], [3.839, 9.793, 8.152], [7.344, 1.122, 10.219], [0.71, 5.498, 7.411], [4.947, 3.727, 3.574], [3.578, 7.271, 7.983], [8.278, 3.282, 0.551], [7.816, 10.209, 5.441], [3.398, 1.89, 6.982], [3.198, 9.559, 2.421], [0.1, 7.559, 5.67], [0.319, 6.254, 9.806], [0.311, 3.74, 0.476], [2.118, 10.309, 9.958], [3.129, 2.47, 1.961], [8.438, 3.046, 5.936]], "Ti": [[7.683, 6.175, 4.556], [4.155, 3.807, 7.219], [9.966, 7.214, 0.626], [1.129, 9.427, 2.65], [4.833, 8.55, 1.305], [7.487, 9.712, 7.3], [5.038, 1.235, 5.976], [10.183, 4.039, 6.564], [5.822, 0.448, 9.464], [3.367, 8.766, 4.072], [2.864, 1.14, 8.779], [7.525, 4.826, 10.054], [7.813, 9.013, 2.818], [7.087, 4.283, 6.92], [4.656, 2.095, 3.136], [2.605, 8.706, 9.124], [9.493, 9.116, 5.257], [7.491, 1.814, 1.491], [10.375, 10.16, 8.973], [0.336, 6.59, 4.124], [4.52, 8.493, 6.79]], "Zr": [[8.327, 1.552, 4.594], [9.81, 6.923, 7.963], [1.642, 0.956, 5.763], [2.383, 6.52, 1.662], [1.24, 2.072, 1.041], [9.515, 4.284, 2.023], [4.753, 5.725, 4.07], [4.427, 5.992, 9.544], [2.199, 3.603, 4.021]]}}, "run_times": ["melt and quench on the learned potential PET-MAD-S 1.6, 6 runs (100 to 101 atoms): 7,414 to 9,307 s each on 4 vCPUs (AMD EPYC).", "r²SCAN+rVV10 relaxation in VASP, 6 runs (100 to 101 atoms): 390 to 3,364 s each on 16 vCPUs (AMD EPYC, Intel Xeon).", "r²SCAN response to a field in VASP, 4 runs (100 to 101 atoms): 2,305 to 2,585 s each on 16 vCPUs (AMD EPYC).", "r²SCAN+rVV10 force constants in VASP, 4 runs (100 to 101 atoms): 858 to 982 s each on 16 vCPUs (AMD EPYC).", "r²SCAN+rVV10 elastic constants in VASP, 6 runs (100 to 101 atoms): 927 to 2,289 s each on 16 vCPUs (AMD EPYC, Intel Xeon).", "HSE06 levels in VASP, 4 runs (100 to 101 atoms): 302 to 432 s each on 16 vCPUs (AMD EPYC).", "r²SCAN optical spectrum in VASP, 4 runs (100 to 101 atoms): 631 to 1,123 s each on 16 vCPUs (AMD EPYC, Intel Xeon)."]}